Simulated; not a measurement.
{"formula": "YCd4O(BO3)3", "space_group": "Cm", "property": "Seebeck coefficient against doping and temperature", "of": {"carriers": "holes"}, "method": {"name": "Boltzmann equation at a constant relaxation time, on HSE06's bands with spin–orbit coupling, as our own script fitted them to its levels and r²SCAN's", "program": "The DFT code and BoltzTraP2 26.3.1", "known_error": "In our only tests with gaps over 1 eV in r²SCAN, on three oxides and TiCoSb, whose gaps reach 2.2 eV, it fell short of all 14 measured coefficients, typically by a third."}, "notes": ["BoltzTraP2 interpolated the bands from 175 k-points that symmetry leaves distinct, and misses further points near the edges by about 1 meV.", "Each mass is that of one parabolic band with as many holes and the same conductivity or Seebeck coefficient.", "The values without an axis are for grains of all orientations side by side. In so low a symmetry the axes are the conductivity's principal ones, which are found anew at each doping and temperature.", "While one sign of carrier conducts, the coefficient depends on how the relaxation time changes with energy, and not on its length. The second set of values has scattering in proportion to the density of states, which in doped crystals missed measurements by more, nearly always falling short, and sometimes had the wrong sign.", "Doping only moves the Fermi level in the static crystal's bands, which is crude at 10²¹ per cm³. Phonon drag and polarons are left out, and whether the crystal can be so doped or so heated isn't calculated.", "The remaining notes are on the crystal's structure and ground state.", "The gap in r²SCAN is typically 20 to 30% too narrow, by our tests."], "caution": "Some of these results are doubtful; see the notes after them.", "structure": {"cell": {"a": 7.924, "b": 15.726, "c": 3.491, "beta": 99.99}, "sites": [["Y", "2a", 0.0006, 0, -0.0041], ["Cd", "4b", 0.1401, 0.3882, 0.3351], ["Cd", "4b", 0.2615, 0.184, 0.6337], ["B", "2a", 0.3693, 0, 0.7062], ["B", "4b", 0.4513, 0.3039, 0.0868], ["O", "2a", 0.195, 0, 0.5832], ["O", "2a", 0.8236, 0, 0.4231], ["O", "4b", 0.0879, 0.1417, 0.0681], ["O", "4b", 0.2901, 0.324, 0.8919], ["O", "4b", 0.4556, 0.0763, 0.7671], ["O", "4b", 0.476, 0.2323, 0.3129]], "relaxed_in": "r²SCAN", "starting_structure": "a measured one from the Crystallography Open Database"}, "values": {"net_doping_per_cm3": [1e+18, 1e+19, 1e+20, 1e+21], "seebeck_coefficient_microvolt_per_K": {"300 K": [656, 458, 264, 96], "600 K": [740, 541, 344, 154], "900 K": [785, 586, 388, 194]}, "seebeck_coefficient_with_scattering_by_density_of_states_microvolt_per_K": {"300 K": [589, 391, 200, 35], "600 K": [680, 481, 284, 98], "900 K": [733, 535, 337, 146]}, "seebeck_coefficient_by_axis_microvolt_per_K": {"best conducting": {"300 K": [646, 449, 254, 84], "600 K": [731, 533, 336, 148], "900 K": [782, 584, 386, 194]}, "second": {"300 K": [651, 453, 259, 86], "600 K": [727, 529, 331, 139], "900 K": [769, 570, 372, 177]}, "third": {"300 K": [712, 515, 323, 144], "600 K": [790, 591, 393, 196], "900 K": [818, 619, 421, 221]}}, "conductivity_over_relaxation_time_1e18_per_ohm_m_s": {"300 K": [0.01, 0.1, 1.0, 8.3], "600 K": [0.0068, 0.068, 0.67, 5.6], "900 K": [0.0048, 0.048, 0.47, 4.1]}, "conductivity_over_relaxation_time_by_axis_1e18_per_ohm_m_s": {"best conducting": {"300 K": [0.015, 0.15, 1.4, 11], "600 K": [0.0092, 0.091, 0.89, 7.2], "900 K": [0.0062, 0.062, 0.61, 5.3]}, "second": {"300 K": [0.012, 0.12, 1.2, 9.6], "600 K": [0.0079, 0.078, 0.77, 6.1], "900 K": [0.0051, 0.051, 0.5, 4.3]}, "third": {"300 K": [0.0033, 0.033, 0.34, 4.3], "600 K": [0.0035, 0.035, 0.35, 3.5], "900 K": [0.003, 0.03, 0.3, 2.9]}}, "fermi_level_below_the_valence_band_top_eV": {"300 K": [-0.13, -0.07, -0.01, 0.08], "600 K": [-0.33, -0.21, -0.09, 0.04], "900 K": [-0.56, -0.38, -0.2, -0.01]}, "conductivity_mass_in_electron_masses": {"300 K": [2.8, 2.8, 2.8, 3.4], "600 K": [4.1, 4.1, 4.2, 5.0], "900 K": [5.9, 5.9, 6.0, 6.8]}, "seebeck_mass_in_electron_masses": {"300 K": [3.5, 3.5, 3.5, 3.4], "600 K": [3.4, 3.4, 3.4, 3.2], "900 K": [3.2, 3.2, 3.2, 3.0]}, "highest_power_factor_over_relaxation_time_1e10_W_per_m_K2_s": {"300 K": 9.4, "600 K": 14, "900 K": 16}, "doping_at_that_power_factor_per_cm3": {"300 K": 4e+20, "600 K": 7e+20, "900 K": 1e+21}, "seebeck_coefficient_at_that_power_factor_microvolt_per_K": {"300 K": 155, "600 K": 185, "900 K": 194}, "gap_of_these_bands_eV": 3.75}, "ground_state": {"method": "r²SCAN", "program": "dft", "energy_above_hull_meV_per_atom": 5, "magnetic_order": "none"}, "notes_on_the_results": {"notes": ["The bands are r²SCAN's, corrected by a fit to HSE06's own levels at 39 k-points. Near the edges the fit misses a point that is left out of it by about 4 meV, on average.", "The bands have a gap of 3.75 eV, against a gap of 2.66 eV in r²SCAN with spin–orbit coupling.", "Within 0.3 eV of their top, the valence bands have maxima at the zone-boundary point k = (0, 1, 0) (one valley), at the zone-boundary point k = (0, 0, 0.5) (one valley, 0.07 eV lower) and at a point near k = (0.18, 0.98, 0.22) (2 valleys, 0.23 eV lower). Here k is in the reciprocal axes of the conventional cell. Valleys with a barrier of under 15 meV between them count as one.", "The highest power factor is sought among the dopings of 10¹⁷ to 10²¹ per cm³ that give the coefficient the carriers' own sign, and leave the Fermi level within 0.5 eV of the gap. At 900 K it is still rising at one of those limits."]}, "run_times": {"this_property": ["r²SCAN+SOC single point with band energies, 5 runs (18 atoms, 48 k-points): from 19 s (bands at 9 k-points) to 39 s (bands at 87 k-points) on 16 vCPUs (AMD EPYC), summing to 2.6 min.", "Gaussian-process model of a hybrid's correction to the bands, 3 runs: 1 to 2 s each on 4 vCPUs (AMD EPYC), summing to 5 s.", "HSE06+SOC single point with band energies, 3 runs (18 atoms, 20 k-points, light settings): from 2.2 min (bands at 12 k-points) to 2.8 min (bands at 9 k-points) on 16 vCPUs (AMD EPYC), summing to 7.8 min.", "BoltzTraP2, band interpolation and Boltzmann transport (18 atoms, 16 bands, 175 irreducible k-points): 6 s on 4 vCPUs (AMD EPYC).", "BoltzTraP2, band interpolation and search for valleys (18 atoms, 16 bands, 175 irreducible k-points): 3 s on 4 vCPUs (AMD EPYC).", "Together these used 2.8 vCPU-hours."]}}